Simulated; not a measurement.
{"formula": "Mn2Ga2Sn", "space_group": "C2/m", "property": "Bader charges", "method": {"name": "r²SCAN, with Bader's analysis of the density", "program": "our DFT code", "known_error": "In our tests on over 100 crystals, our DFT code's and VASP's mean charges of an element differed by 0.01 e in the median, and by about 0.3 e at most, in perchlorates, where our DFT code's match a calculation with all the electrons."}, "notes": ["A Bader charge is not an oxidation state: in a salt it's usually smaller, and in an alloy it also counts how the atoms share the space.", "Our own script averages the atoms' charges, and gives any maximum of the density on a bond between two like atoms of a non-metal or metalloid to those atoms.", "Electrons between the atoms, as in an electride, count as an atom's unless the density has a maximum there.", "The values leave out spin–orbit coupling.", "The remaining notes are on the crystal's structure and ground state.", "r²SCAN puts grey tin, the reference for Sn, about 0.1 eV per atom too far below white tin, the metal (against the real difference in Mehl et al., arXiv:2010.07168). So a metal's formation energy can be about 0.1 eV too high for each Sn atom, as our fit to measured intermetallics also finds, with a wide scatter. That changes its energy above the hull only where elemental Sn is a competing phase.", "A non-collinear magnetic order, of which none was calculated, may be lower.", "r²SCAN can give a metal moments that are too large, or that the real one lacks, and can choose the wrong order.", "r²SCAN's large moments on Mn made several metals' volumes over 5% too large in our tests."], "caution": "The crystal's structure or ground state is in some doubt; see the notes after the results.", "structure": {"cell": {"a": 8.183, "b": 4.295, "c": 5.103, "beta": 94.6}, "sites": [["Mn", "4i", 0.3304, 0, 0.1343], ["Ga", "4i", 0.3359, 0, 0.6298], ["Sn", "2a", 0, 0, 0]], "relaxed_in": "r²SCAN", "starting_structure": "a guess, made by putting other elements into a known structure and scaling its cell"}, "values": {"mean_charges_e": {"Mn": 0.29, "Ga": -0.15, "Sn": -0.28}, "mean_basin_volumes_Å3": {"Mn": 13.6, "Ga": 19.3, "Sn": 23.7}}, "ground_state": {"method": "r²SCAN", "program": "our DFT code", "energy_above_hull_meV_per_atom": 168, "magnetic_order": "antiferromagnetic"}, "notes_on_the_results": {"notes": ["The remaining notes are on the crystal's structure and ground state.", "The crystal's relaxation began in space group P-3m1 with 5 atoms in the primitive cell, and didn't keep that symmetry.", "Against the structure on which the magnetic orders were first compared, the lowest one's relaxation strains the crystal by up to 8.1% and shifts atoms by up to 0.04 Å."]}, "run_times": {"this_property": ["Our DFT code, r²SCAN single point with Bader charges (10 atoms, 480 k-points, spin-polarised): 30 s on 16 vCPUs (AMD EPYC)."]}}